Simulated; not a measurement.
{"material": "amorphous SiO₂/largely crystalline HfO₂ with an oxide layer of 50% Sc and 50% Zr", "family": "dipole layers between amorphous silica and largely crystalline hafnia", "design": {"dopant": "Sc", "codopant": "Zr", "share": 50}, "added_cations_1e14_per_cm2": {"Sc": 3.63, "Zr": 3.63}, "method": "Learned potentials made this structure. NEP89 quenched the two films, and PET-MAD relaxed them, and then, with every mass set to 25 u, melted the middle of the stack at 5000 K, held it at 3200 K for 4.5 ps, cooled it to 1400 K in 9 ps and then to 100 K, and relaxed it. r²SCAN at 500 eV (PAW, Γ point, dipole correction) then relaxed it for up to 12 steps, towards 0.12 eV/Å. Atoms tagged 0 stayed where the potentials put them, and those tagged 2 moved as one body. The undoped stacks' and crystalline oxides' values were calculated beforehand in the DFT code, with the same PAW files. A threshold shift is the vacuum step of a blank, which is the same stack with a layer of HfO₂, less this stack's.", "check_against_measurements": "This method missed its check: for six elements, differences between mean shifts were 0.32 V off, where 0.25 was allowed and predicting no change gives 0.44. That supports a large change's direction, and not its size. The other quantities are unchecked. Measured with Sc alone, in other stacks: −0.05 V for a whole film of its oxide, with fixed charge taken out (Adachi et al., ECS Transactions 11(4), 157, 2007). No measured shift was compared for Zr.", "limits": "There is no silicon channel, gate metal or fixed charge, and the layer was put at the interface by hand. The potentials have no explicit long-range electrostatics. PET-MAD's energies favour large dipoles more than r²SCAN's do, so it probably exaggerates differences between layers. The slab's free faces can set its gap. The melt's height is fixed by an assumed volume for each oxide, which the added thickness mostly repeats.", "note": "This is one small glass. Its step scatters from glass to glass by 0.6 to 1.2 V, depending on the layer, so only the mean of many is a prediction. A state's shares are as the DFT code divides it among the atoms, and another division would give other shares.", "zero_of_the_shifts": "The blank only adds HfO₂ to HfO₂, which should shift nothing, yet its vacuum step lies 0.26 ± 0.05 V from that of the stack with no layer, for an unknown cause. So the zero of these shifts is unsure by about that much, and those from the blank were mostly more negative than the measured ones. This layer's mean shift is negative from the blank and positive from the stack with no layer, so the calculation doesn't show which way it moves a threshold.", "threshold_shift_of_all_cells_V": {"mean": -0.01, "standard_error": 0.059, "cells": 127, "mean_from_the_stack_with_no_layer": 0.251}, "r2SCAN": {"vacuum_step_hafnia_less_silica_eV": -0.781, "slab_gap_eV": 4.14, "highest_filled_state_shares": {"O": 0.95, "Si": 0.0, "Hf": 0.05, "Zr": 0.0, "Sc": 0.0}, "lowest_empty_state_shares": {"O": 0.38, "Si": 0.0, "Hf": 0.15, "Zr": 0.33, "Sc": 0.13}, "threshold_shift_V": -0.103, "largest_force_left_eV_per_angstrom": 0.07, "dopants": {"Sc": {"effective_coordination_number": 4.62, "oxygen_bond_angstrom": 2.051, "share_of_its_oxygens_on_Si": 0.16, "share_of_its_oxygens_on_Hf": 0.79}, "Zr": {"effective_coordination_number": 5.15, "oxygen_bond_angstrom": 2.073, "share_of_its_oxygens_on_Si": 0.21, "share_of_its_oxygens_on_Hf": 0.68}}, "Si_O_Si_bridges": 45, "oxygens_on_one_Si": 6, "O_O_bonds": 0}, "structure_from_the_learned_potentials": {"cell_angstrom": [10.5, 10.5, 29.0], "elements": "O Si O O O O Si O O O Si O O Si O O Si Si Si O O Si O O O Si Si O Si O O O Si O O Si Si O O Si O Si O Si O O O O Si Si O O Si O O Si O O Si O O O O O O O Si O O O Si O O O Hf O O O O O Hf O O Hf O O Hf O O O Hf O O O Hf O O O Hf O Hf O O O O O O O O O O O Hf O O Hf Hf Hf O O Hf O O Hf Hf Hf Hf Hf Hf Hf O O O Hf Hf Hf O O O O O O Hf O O Zr Sc Zr O Sc O Zr O O Sc Zr O O O O O O O O O Sc", "tags": "0100100010110011011101001011001101001001100010000001001000010111011011111122122211121122122121122121112221121222221121222221212221111111211112121111111111111111111111", "positions_angstrom": [[7.891, 5.193, 6.404], [9.351, 1.757, 10.459], [6.822, 0.282, 8.134], [1.609, 0.13, 8.084], [1.725, 2.089, 10.306], [0.536, 1.276, 5.963], [8.693, 3.921, 7.068], [8.406, 7.182, 8.105], [2.704, 8.167, 13.369], [0.491, 7.145, 7.998], [9.0, 4.693, 10.147], [7.823, 1.73, 9.947], [2.058, 3.404, 5.454], [9.74, 7.282, 9.044], [9.896, 6.07, 10.15], [6.909, 8.694, 9.999], [4.563, 2.6, 8.343], [1.911, 7.5, 11.956], [2.743, 3.378, 10.476], [7.522, 5.224, 10.449], [5.439, 8.671, 7.837], [9.854, 9.303, 11.262], [3.94, 5.146, 5.315], [1.858, 6.798, 5.725], [2.526, 4.788, 9.663], [4.308, 0.776, 6.014], [6.127, 5.637, 11.091], [0.757, 8.666, 11.776], [6.03, 9.64, 8.988], [7.02, 7.79, 5.931], [6.018, 9.544, 12.313], [8.109, 4.232, 14.537], [7.302, 1.797, 8.4], [9.755, 8.75, 9.732], [4.41, 7.724, 5.57], [0.564, 7.515, 6.401], [7.013, 8.492, 11.613], [9.622, 7.086, 5.773], [4.414, 2.258, 5.265], [2.947, 9.806, 13.687], [8.561, 8.689, 12.062], [1.221, 1.483, 8.887], [6.127, 2.892, 8.44], [3.434, 6.524, 6.051], [5.96, 4.502, 12.222], [3.928, 3.719, 7.388], [5.436, 10.142, 5.657], [4.317, 1.161, 7.606], [8.194, 6.815, 6.525], [3.628, 3.622, 5.799], [8.135, 2.38, 7.116], [1.476, 6.174, 12.748], [0.884, 2.815, 6.383], [3.536, 6.479, 7.661], [10.127, 1.402, 9.087], [1.424, 10.497, 6.462], [8.848, 4.271, 8.629], [2.868, 0.084, 5.726], [5.616, 8.594, 6.22], [9.554, 3.346, 10.947], [0.703, 9.109, 6.144], [6.49, 6.974, 12.035], [2.994, 3.604, 12.036], [4.999, 10.375, 10.037], [10.112, 3.799, 6.295], [4.076, 2.71, 9.847], [3.4, 6.151, 9.375], [1.507, 2.741, 7.9], [4.93, 5.916, 10.012], [5.942, 2.731, 14.937], [4.949, 0.104, 11.662], [2.711, 7.242, 10.495], [9.724, 0.454, 11.408], [8.451, 0.944, 18.245], [10.044, 0.639, 22.205], [8.297, 10.023, 21.918], [3.137, 8.686, 19.939], [6.545, 9.701, 23.73], [8.296, 7.299, 21.726], [8.292, 2.049, 21.719], [4.358, 4.238, 15.854], [6.417, 0.931, 19.925], [8.124, 3.618, 17.705], [4.794, 8.553, 23.307], [9.965, 9.647, 16.236], [6.747, 0.742, 16.381], [1.293, 8.555, 23.311], [1.293, 4.776, 21.921], [1.257, 3.776, 18.045], [4.794, 10.024, 21.916], [8.293, 3.3, 23.305], [4.661, 3.745, 17.85], [8.294, 4.774, 21.919], [4.754, 6.204, 18.253], [9.046, 7.696, 16.238], [3.045, 2.008, 23.675], [3.048, 7.259, 23.683], [10.221, 0.878, 20.065], [6.544, 5.888, 22.21], [1.208, 6.305, 18.221], [1.337, 7.652, 19.675], [2.974, 0.957, 19.981], [4.792, 4.776, 21.92], [6.541, 7.26, 23.678], [6.543, 2.008, 23.673], [1.356, 9.092, 18.193], [4.707, 5.196, 14.163], [4.79, 7.3, 21.723], [3.446, 10.307, 12.214], [4.792, 2.05, 21.719], [10.04, 2.007, 23.678], [1.293, 10.025, 21.918], [3.043, 0.639, 22.204], [1.29, 7.302, 21.728], [9.95, 6.132, 20.094], [8.232, 2.369, 19.59], [8.295, 8.552, 23.309], [4.667, 2.316, 19.513], [3.042, 9.701, 23.731], [1.29, 2.052, 21.721], [4.792, 3.3, 23.305], [10.046, 9.699, 23.734], [10.041, 7.257, 23.687], [2.85, 5.069, 18.424], [10.043, 5.89, 22.213], [1.239, 2.332, 19.507], [1.292, 3.302, 23.307], [6.546, 0.637, 22.203], [3.042, 5.89, 22.212], [10.047, 10.1, 18.45], [2.968, 6.192, 20.11], [1.019, 1.078, 17.68], [6.695, 6.14, 19.979], [6.464, 4.986, 18.275], [8.316, 7.513, 19.613], [4.869, 7.663, 19.62], [6.543, 4.448, 23.733], [6.455, 3.453, 19.655], [4.535, 1.088, 17.844], [9.997, 8.676, 19.889], [0.168, 6.91, 15.514], [10.043, 4.448, 23.735], [6.776, 5.6, 14.305], [3.042, 4.448, 23.735], [6.645, 8.699, 19.828], [6.576, 10.234, 18.234], [1.847, 6.486, 14.686], [0.477, 0.718, 15.682], [4.029, 10.063, 14.85], [4.892, 1.096, 15.748], [9.518, 1.878, 15.234], [4.618, 3.19, 13.079], [9.943, 3.408, 19.758], [5.327, 1.563, 12.215], [10.114, 4.962, 18.44], [7.814, 2.697, 15.834], [6.254, 5.126, 16.222], [8.487, 6.328, 17.821], [3.54, 2.658, 14.897], [2.812, 5.403, 16.219], [7.677, 7.263, 14.937], [1.563, 0.003, 14.18], [8.299, 8.872, 17.921], [4.872, 9.065, 18.059], [3.012, 3.479, 19.8], [3.113, 10.072, 18.493]]}, "structure_after_r2SCAN": {"cell_angstrom": [10.5, 10.5, 29.0], "elements": "O Si O O O O Si O O O Si O O Si O O Si Si Si O O Si O O O Si Si O Si O O O Si O O Si Si O O Si O Si O Si O O O O Si Si O O Si O O Si O O Si O O O O O O O Si O O O Si O O O Hf O O O O O Hf O O Hf O O Hf O O O Hf O O O Hf O O O Hf O Hf O O O O O O O O O O O Hf O O Hf Hf Hf O O Hf O O Hf Hf Hf Hf Hf Hf Hf O O O Hf Hf Hf O O O O O O Hf O O Zr Sc Zr O Sc O Zr O O Sc Zr O O O O O O O O O Sc", "tags": "0100100010110011011101001011001101001001100010000001001000010111011011111122122211121122122121122121112221121222221121222221212221111111211112121111111111111111111111", "positions_angstrom": [[7.891, 5.193, 6.404], [9.336, 1.797, 10.448], [6.822, 0.282, 8.134], [1.609, 0.13, 8.084], [1.723, 2.083, 10.296], [0.536, 1.276, 5.963], [8.693, 3.921, 7.068], [8.406, 7.182, 8.105], [2.504, 8.188, 13.255], [0.491, 7.145, 7.998], [8.996, 4.727, 10.135], [7.809, 1.758, 9.943], [2.058, 3.404, 5.454], [9.74, 7.282, 9.044], [9.913, 6.088, 10.149], [6.893, 8.699, 9.995], [4.563, 2.6, 8.343], [1.804, 7.518, 11.814], [2.677, 3.422, 10.404], [7.526, 5.331, 10.34], [5.439, 8.671, 7.837], [9.785, 9.343, 11.19], [3.94, 5.146, 5.315], [1.858, 6.798, 5.725], [2.46, 4.806, 9.558], [4.308, 0.776, 6.014], [6.108, 5.648, 10.971], [0.712, 8.723, 11.608], [6.03, 9.64, 8.988], [7.02, 7.79, 5.931], [5.932, 9.518, 12.294], [7.896, 4.473, 14.499], [7.302, 1.797, 8.4], [9.666, 8.778, 9.667], [4.41, 7.724, 5.57], [0.564, 7.515, 6.401], [6.967, 8.5, 11.609], [9.622, 7.086, 5.773], [4.414, 2.258, 5.265], [2.674, 9.852, 13.486], [8.521, 8.716, 12.03], [1.221, 1.483, 8.887], [6.127, 2.892, 8.44], [3.434, 6.524, 6.051], [5.994, 4.476, 12.058], [3.928, 3.719, 7.388], [5.436, 10.142, 5.657], [4.317, 1.161, 7.606], [8.194, 6.815, 6.525], [3.628, 3.622, 5.799], [8.135, 2.38, 7.116], [1.23, 6.222, 12.542], [0.884, 2.815, 6.383], [3.536, 6.479, 7.661], [10.121, 1.435, 9.079], [1.424, 10.497, 6.462], [8.848, 4.271, 8.629], [2.868, 0.084, 5.726], [5.616, 8.594, 6.22], [9.526, 3.382, 10.946], [0.703, 9.109, 6.144], [6.42, 6.971, 11.947], [2.864, 3.725, 11.943], [4.988, 10.392, 10.001], [10.112, 3.799, 6.295], [4.053, 2.762, 9.84], [3.358, 6.158, 9.324], [1.507, 2.741, 7.9], [4.886, 5.906, 9.935], [5.71, 3.01, 14.756], [4.862, 0.063, 11.626], [2.677, 7.26, 10.411], [9.67, 0.481, 11.378], [8.094, 1.471, 17.643], [9.631, 1.054, 21.77], [7.884, 10.438, 21.483], [2.708, 9.086, 19.497], [6.132, 10.116, 23.294], [7.882, 7.714, 21.291], [7.879, 2.464, 21.283], [4.038, 4.502, 15.5], [6.093, 1.32, 19.509], [7.743, 4.036, 17.381], [4.38, 8.968, 22.872], [9.62, 9.975, 15.812], [6.422, 0.841, 15.919], [0.88, 8.97, 22.875], [0.88, 5.191, 21.485], [0.847, 4.144, 17.628], [4.38, 10.438, 21.48], [7.88, 3.715, 22.869], [4.278, 4.104, 17.51], [7.881, 5.189, 21.483], [4.327, 6.569, 17.857], [8.624, 8.067, 15.853], [2.632, 2.423, 23.239], [2.635, 7.674, 23.248], [9.746, 1.3, 19.602], [6.131, 6.303, 21.774], [0.832, 6.677, 17.779], [0.912, 8.032, 19.234], [2.574, 1.348, 19.538], [4.378, 5.19, 21.484], [6.127, 7.675, 23.242], [6.13, 2.423, 23.237], [0.936, 9.469, 17.754], [4.486, 5.317, 13.765], [4.377, 7.715, 21.288], [3.334, 10.225, 12.038], [4.378, 2.464, 21.283], [9.627, 2.422, 23.242], [0.88, 10.439, 21.482], [2.63, 1.054, 21.768], [0.877, 7.717, 21.293], [9.56, 6.56, 19.655], [7.862, 2.768, 19.162], [7.882, 8.967, 22.874], [4.287, 2.701, 19.122], [2.629, 10.116, 23.295], [0.877, 2.466, 21.285], [4.379, 3.715, 22.869], [9.632, 10.114, 23.298], [9.628, 7.672, 23.251], [2.459, 5.425, 18.037], [9.63, 6.305, 21.777], [0.835, 2.724, 19.079], [0.879, 3.717, 22.871], [6.132, 1.052, 21.767], [2.629, 6.305, 21.776], [9.645, 10.505, 17.999], [2.556, 6.599, 19.688], [0.692, 1.433, 17.247], [6.283, 6.553, 19.569], [6.06, 5.358, 17.923], [7.916, 7.926, 19.199], [4.433, 8.043, 19.193], [6.13, 4.863, 23.297], [6.06, 3.839, 19.304], [4.26, 1.438, 17.462], [9.591, 9.102, 19.451], [-0.304, 7.149, 15.206], [9.63, 4.862, 23.299], [6.552, 5.772, 14.068], [2.628, 4.863, 23.299], [6.222, 9.09, 19.406], [6.155, 10.569, 17.856], [1.39, 6.645, 14.475], [0.24, 0.965, 15.249], [3.615, 10.207, 14.731], [4.586, 1.305, 15.405], [9.275, 2.113, 14.823], [4.543, 3.28, 12.872], [9.56, 3.826, 19.362], [5.184, 1.503, 12.245], [9.701, 5.352, 18.009], [7.597, 2.796, 15.644], [5.822, 5.534, 15.909], [8.078, 6.745, 17.427], [3.312, 2.829, 14.607], [2.456, 5.624, 15.848], [7.313, 7.551, 14.554], [1.253, 0.078, 13.76], [7.906, 9.305, 17.527], [4.459, 9.423, 17.635], [2.607, 3.859, 19.402], [2.699, 10.451, 18.053]]}, "run_times": ["melt and quench of 2 cells with the learned potential PET-MAD, 64 runs (166 atoms): 2,042 to 5,586 s each on 4 vCPUs (AMD EPYC, Intel Xeon).", "r²SCAN relaxation, 128 runs (166 atoms): 121 to 901 s each on 16 vCPUs (AMD EPYC, Intel Xeon).", "HSE06 single point, 4 runs (166 atoms): 577 to 1,641 s each on 16 vCPUs (AMD EPYC, Intel Xeon)."]}